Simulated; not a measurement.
{"formula": "Ta2Co", "space_group": "I4/mcm", "property": "phonon-limited electrical resistivity", "method": {"name": "Harmonic phonons and their coupling to the electrons by linear response in r²SCAN, without spin–orbit coupling, and then the Boltzmann equation, whose result our own script scales to the converged plasma energy", "program": "dft", "known_error": "In our tests it gave 0.35 to 1.6 times the measured resistivities of 37 compounds, and typically 0.85 times."}, "notes": ["The mesh of phonons stands for a supercell 15 Å wide. The electrons' smearing of 0.4 eV, with which the phonons were calculated, can hide a weak charge-density wave. For the sums over the Fermi surface, the phonons and their coupling were interpolated onto a much denser mesh.", "The resistivity that is given without an axis is the inverse of the conductivity's mean over directions, the mean free path is a mean too, and the plasma energy a root mean square.", "Spin–orbit coupling is left out, which may matter with Ta.", "In our tests on 20 superconductors, λ in r²SCAN was typically 1.5 times the value inferred from experiment."], "caution": "Some of these results are doubtful; see the notes after them.", "values": {"resistivity_300K_microohm_cm": 48, "resistivity_by_axis_300K_microohm_cm": {"a": 47, "c": 50}, "resistivity_rise_300K_percent_per_K": 0.36, "resistivity_77K_microohm_cm": 8.0, "resistivity_of_8nm_wire_along_best_of_three_axes_300K_microohm_cm": 59, "current_weighted_mean_free_path_300K_nm": 2.8, "drude_lifetime_300K_fs": 7.5, "electronic_thermal_conductivity_by_wiedemann_franz_300K_W_per_m_K": 15, "plasma_energy_eV": 3.7, "plasma_energy_by_axis_eV": {"a": 3.7, "c": 3.6}, "root_mean_square_fermi_speed_1e6_m_per_s": 0.33, "states_of_both_spins_at_fermi_level_per_eV_per_atom": 0.74, "electron_phonon_coupling_lambda": 0.54, "transport_electron_phonon_coupling": 0.55, "phonon_energy_below_which_half_of_the_transport_coupling_lies_meV": 14, "phonon_energy_below_which_half_of_the_resistivity_at_77K_lies_meV": 12}, "structure": {"cell": {"a": 6.079, "c": 4.966}, "sites": [["Ta", "8h", 0.1614, 0.6614, 0], ["Co", "4a", 0, 0, 0.25]], "relaxed_in": "r²SCAN", "starting_structure": "a measured one from the Crystallography Open Database"}, "ground_state": {"method": "r²SCAN", "program": "dft", "energy_above_hull_meV_per_atom": 0, "magnetic_order": "none"}, "notes_on_the_results": {"notes": ["The density of states is averaged over much less than 0.1 eV, and a mean over that range differs from it.", "In μΩ cm, the resistivity is 1207 times the transport coupling, λ_tr, over the square of the plasma energy in eV, times 0.96 for how fully 300 K excites the phonons, and times 1.02 for the rest: the current favours the states that scatter least, and the bands change within kT of the Fermi level. The rise with temperature and the value at 77 K are by Ziman's formula, which at 77 K lay 10 to 80% above the full Boltzmann equation in our tests.", "The mean free path is so short that a real crystal's resistivity would begin to saturate, below the value given. The wire is a square one along a, the best of three directions at right angles, whose walls scatter every electron diffusely. Wires in other directions may differ: in our two tests on cubic metals, they gave up to 7% more in NiAl, and about twice as much in ReO₃.", "The mean free path isn't scaled to the converged plasma energy, and its convergence with the mesh for the Fermi surface wasn't checked. With an eighth of the points on the mesh for the Fermi surface, the resistivity comes out 2% higher, and changes by up to 2% along single directions, and the wire's differs by 3%. The full mesh's density of states is within 3% of the converged one. The phonons' own mesh wasn't refined. The phonons were calculated directly at none of the wavevectors that would double the primitive cell, so an instability there could be missed."]}, "run_times": {"this_property": ["r²SCAN single point, 2 runs (6 atoms): 10 s (5×5×5 k-mesh) and 12 s (10×10×10 k-mesh) on 4 vCPUs (AMD EPYC).", "r²SCAN relaxation (6 atoms, 432 k-points, 5 steps): 10 s on 4 vCPUs (AMD EPYC).", "r²SCAN DFPT electron–phonon coupling with its ground state, Boltzmann resistivity and Eliashberg equations (6 atoms, 6×6×6 k-mesh, 3×3×3 q-mesh, 18×18×18 fine k- and q-mesh): 43 min on 60 vCPUs (Intel Xeon).", "Together these used 43 vCPU-hours."]}}